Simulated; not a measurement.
{"formula": "Y6IrS4", "space_group": "Cmcm", "property": "electric field gradients and quadrupole couplings", "method": {"name": "r²SCAN", "program": "dft", "known_error": "These runs use the DFT code's usual PAW data, as the ground state did."}, "notes": ["The gradients are for atoms at rest. Vzz is the tensor's principal value of largest size. A coupling is the size of eQVzz/h, for the isotope's tabulated quadrupole moment Q (Stone, IAEA, INDC(NDS)-0833, 2021). A site's number counts its element's sites in the structure's order.", "Spin–orbit coupling is left out, which can move the gradients at and beside Ir. In our tests it moved some heavy elements' by next to nothing, and Bi's in Bi₂Se₃ by over half."], "caution": "Some of these results are doubtful; see the notes after them.", "values": {"sites": {"Y1": {"Vzz_1e21_V_per_m2": -2.13, "asymmetry": 0.3}, "Y2": {"Vzz_1e21_V_per_m2": null}, "Y3": {"Vzz_1e21_V_per_m2": -1.24, "asymmetry": 0.01}, "Y4": {"Vzz_1e21_V_per_m2": 5.59, "asymmetry": 0.26}, "Ir": {"Vzz_1e21_V_per_m2": -32.6, "asymmetry": 0.53, "Vzz_axis": "along c", "isotope": "191Ir", "quadrupole_coupling_size_MHz": 643, "highest_NQR_line_MHz": 337}, "S1": {"Vzz_1e21_V_per_m2": -0.8, "asymmetry": 0.29, "isotope": "33S", "quadrupole_coupling_size_MHz": 1.34, "highest_NQR_line_MHz": 0.677}, "S2": {"Vzz_1e21_V_per_m2": 0.47, "asymmetry": 0.69, "isotope": "33S", "quadrupole_coupling_size_MHz": 0.792, "highest_NQR_line_MHz": 0.426}}}, "structure": {"cell": {"a": 3.852, "b": 12.91, "c": 20.075}, "sites": [["Y", "4a", 0, 0, 0], ["Y", "4c", 0, 0.1761, 0.25], ["Y", "8f", 0, 0.2716, 0.59], ["Y", "8f", 0, 0.4397, 0.1669], ["Ir", "4c", 0, 0.8306, 0.25], ["S", "8f", 0, 0.0859, 0.1236], ["S", "8f", 0, 0.3597, 0.0381]], "relaxed_in": "r²SCAN", "starting_structure": "a guess, made by putting other elements into another crystal's structure, and relaxing or resizing it with learned potentials"}, "ground_state": {"method": "r²SCAN", "program": "dft", "energy_above_hull_meV_per_atom": 0, "magnetic_order": "ferromagnetic", "kind_of_order_is_decided_in_this_method": false}, "notes_on_the_results": {"notes": ["In 10²¹ V/m², Vzz comes out as −0.22 (asymmetry 0.47) at Y2. That isn't given as a value, since it changes much with the k-points.", "By Löwdin's projections in the DFT code, Ir's d orbitals hold 8.09 electrons, and dxy + dx²−y² − (dxz + dyz)/2 − dz² is +0.05, with z along the axis of Vzz. These counts move charge from anions to cations, so they compare only between sites with like neighbours, and to about 0.03 electron. A positive imbalance makes Vzz more positive, but uneven p orbitals, which aren't counted, often outweigh it.", "The gradient at Ir is less sure than the known error says.", "At Y1, Y3, Y4, S1 and S2, a coarser mesh of k-points may change the gradient by up to a quarter, or by 0.04 × 10²¹ V/m² where it is small.", "The remaining notes are on the crystal's structure and ground state.", "The magnetic order is undecided, since no order with opposed spins was tried. DFT often gives a metal weak moments that the real one lacks, so this one's may not be real."]}, "run_times": {"this_property": ["r²SCAN single point with electric field gradients (22 atoms, 480 k-points, spin-polarised): 5.3 min on 16 vCPUs (Intel Xeon).", "r²SCAN single point with electric field gradients on a coarser k-mesh as a check (22 atoms, 216 k-points, spin-polarised): 4.4 min on 16 vCPUs (Intel Xeon).", "r²SCAN single point (22 atoms, 216 k-points, spin-polarised): 1.9 min on 16 vCPUs (AMD EPYC).", "Together these used 3.1 vCPU-hours."]}}